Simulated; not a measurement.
{"formula": "MgV4O10", "space_group": "Pm", "property": "effective masses", "method": {"name": "r²SCAN+U without spin–orbit coupling or phonons, as the bare bands' conductivity masses, averaged over each edge's carriers at 300 K", "program": "The DFT code and BoltzTraP2 26.3.1"}, "notes": ["A carrier's mass is the harmonic mean over directions.", "The distance to the next band is the least at one k-point, among the states within 0.1 eV of the edge.", "The moments are held in their order, which a real crystal may have lost at 300 K. Another order, even of nearly the same energy, can halve or double a heavy mass.", "Values are capped at 50 mₑ. A heavier mass is only rough, and the interpolation's noise can make it far too light.", "These masses can depend strongly on the U, and with the same U two codes differed by a quarter in one of our tests. Real carriers in such a crystal may hop as small polarons, which are left out.", "The remaining notes are on the crystal's structure and ground state.", "r²SCAN+U can choose the wrong magnetic order, or give one to a crystal that really has none.", "A U can give moments to a compound with one d electron that really has none, as it does the metal SrVO₃, and VO₂, whose ions really pair."], "caution": "Some of these results are doubtful; see the notes after them.", "structure": {"cell": {"a": 6.23, "b": 3.655, "c": 7.744, "beta": 91.2}, "sites": [["Mg", "1a", 0, 0, 0], ["V", "1a", 0.1381, 0, 0.3646], ["V", "1a", 0.5628, 0, 0.1705], ["V", "1b", 0.0876, 0.5, 0.6712], ["V", "1b", 0.5373, 0.5, 0.5089], ["O", "1a", 0.0879, 0, 0.6105], ["O", "1a", 0.2874, 0, 0.1353], ["O", "1a", 0.4917, 0, 0.4409], ["O", "1a", 0.6699, 0, 0.9809], ["O", "1a", 0.9048, 0, 0.2538], ["O", "1b", 0.0352, 0.5, 0.8873], ["O", "1b", 0.196, 0.5, 0.4131], ["O", "1b", 0.3989, 0.5, 0.694], ["O", "1b", 0.5856, 0.5, 0.2411], ["O", "1b", 0.7898, 0.5, 0.5773]], "relaxed_in": "r²SCAN+U (U = 1 eV on V)", "starting_structure": "a calculated one from the Materials Project"}, "values": {"electron_mass_mₑ": 4.8, "electron_masses_by_direction_mₑ": {"at 19° from the normal to the bc plane": 2.5, "at 19° from c": 8.8, "along b": 10}, "electron_density_of_states_mass_mₑ": 6.2, "effective_density_of_conduction_states_at_300_K_per_cm3": 3.8e+20, "distance_to_the_next_conduction_band_of_its_spin_eV": 0.04, "hole_mass_mₑ": 11, "hole_masses_by_direction_mₑ": {"along b": 3.7, "along a": "over 50", "along c": "over 50"}, "hole_density_of_states_mass_mₑ": 14, "effective_density_of_valence_states_at_300_K_per_cm3": 1.3e+21, "distance_to_the_next_valence_band_of_its_spin_eV": 0.1}, "ground_state": {"method": "r²SCAN+U", "program": "dft", "energy_above_hull_meV_per_atom": 60, "magnetic_order": "antiferromagnetic"}, "notes_on_the_results": {"notes": ["Holes: 3.74 mₑ along b, 170 along a and 540 along c, with a harmonic mean of 10.9. Their density-of-states mass, with all bands and valleys, is 13.9 mₑ. At the edge's own wavevector, the next band of its spin lies 0.14 eV lower. Among the states within 0.1 eV of the edge, that vertical distance falls to about 0.10 eV.", "HSE06 puts a band edge in another valley, so the masses may differ from these.", "The gap of these bands, 1.14 eV, is well under HSE06's, 2.54, but HSE06 can overstate the gaps of such compounds, so either may be the nearer.", "The magnetic cell is twice as large as the crystal's primitive cell. That folds the bands, so the next band can be the same one, brought from another wavevector.", "The remaining notes are on the crystal's structure and ground state.", "Another structure of this formula, one from the Materials Project in space group P-1, lies 40 meV per atom below the crystal."], "on_the_method": {"known_error": "We have no test on magnets or on bands as narrow as its electrons' and holes', whose masses depend strongly on the functional and the U, and whose real carriers often hop as small polarons."}}, "run_times": {"this_property": ["r²SCAN+U single point with band energies, 6 runs (30 atoms, 108 k-points, spin-polarised): from 44 s (bands at 1 k-point) to 5.5 min (bands at 304 k-points) on 16 vCPUs (AMD EPYC), summing to 16 min.", "BoltzTraP2, band interpolation and Boltzmann transport (30 atoms, 16 bands, 362 irreducible k-points): 7 s on 4 vCPUs (Intel Xeon).", "Together these used 4.4 vCPU-hours."]}}